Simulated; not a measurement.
{"formula": "Ba6BiB3S12", "space_group": "P2_1/c", "property": "relaxed structure and ground state", "method": {"name": "HSEsol", "program": "dft", "in_general": "The crystal is relaxed with density functional theory in a plane-wave PAW code, using HSEsol, a hybrid of PBEsol with a quarter of exact exchange at short range, with spin. DFT starts from a learned potential's guess (PET-MAD or PET-OMat) where that lies near the starting structure, and from the starting structure too where the guess goes far. A few collinear magnetic orders are tried wherever a moment survives, and the relaxation keeps the starting symmetry unless such an order lowers it. All this is at 0 K, for perfectly ordered crystals, without zero-point energy, spin–orbit coupling, a Hubbard U or long-range dispersion forces. Here r²SCAN relaxes each crystal first and searches its magnetic orders. HSEsol then relaxes it again on a coarser k-mesh, and its energy is corrected to the usual mesh by the change that r²SCAN shows between the two. In HSE06, where we tested it, that leaves an error of about 2 meV per atom in an insulator, and up to 20 in a metal. Where both functionals give a crystal no moments and a gap of over 0.15 eV, and r²SCAN shows that the coarser mesh displaces its structure, that is corrected in the same way.", "caveats": ["Spin–orbit coupling, which is left out, may narrow this gap. In our tests on 266 insulators with bismuth, pooled over methods from PBE and r²SCAN to hybrids and G₀W₀, it took 0.45 eV off the gap in the median, and up to 1.7.", "HSEsol keeps HSE06's screening length, which HSE06's authors chose partly by its agreement with 13 solids' measured band gaps, and this crystal may have been among them."]}, "values": {"volume_Å3_per_atom": 24.84, "density_g_per_cm3": 4.41, "formation_energy_eV_per_atom": -1.582, "band_gap_eV": 3.35, "least_direct_gap_eV": 3.38, "magnetic_order": "none"}, "structure": {"cell": {"a": 12.807, "b": 20.935, "c": 8.325, "beta": 101.64}, "sites": [["Ba", "4e", 0.0122, 0.157, 0.3642], ["Ba", "4e", 0.1093, 0.6332, 0.6636], ["Ba", "4e", 0.263, 0.0824, 0.0642], ["Ba", "4e", 0.2693, 0.012, 0.5547], ["Ba", "4e", 0.367, 0.6385, 0.4082], ["Ba", "4e", 0.4863, 0.6658, 0.9726], ["Bi", "4e", 0.2598, 0.2456, 0.7393], ["B", "4e", 0.0571, 0.0069, 0.7694], ["B", "4e", 0.2393, 0.7209, 0.0311], ["B", "4e", 0.4713, 0.5316, 0.734], ["S", "4e", 0.0796, 0.0173, 0.2432], ["S", "4e", 0.0941, 0.0862, 0.7107], ["S", "4e", 0.1079, 0.2053, 0.0274], ["S", "4e", 0.1406, 0.7347, 0.3929], ["S", "4e", 0.1644, 0.5476, 0.3506], ["S", "4e", 0.2275, 0.6351, 0.0358], ["S", "4e", 0.2627, 0.153, 0.4208], ["S", "4e", 0.3364, 0.557, 0.7343], ["S", "4e", 0.3519, 0.7417, 0.6636], ["S", "4e", 0.4064, 0.2062, 0.1111], ["S", "4e", 0.4342, 0.0892, 0.8148], ["S", "4e", 0.4936, 0.5499, 0.2089]], "relaxed_in": "HSEsol", "starting_structure": "a measured one from the Crystallography Open Database", "before_relaxation": {"space_group": "P2_1/c", "cell": {"a": 12.946, "b": 21.17, "c": 8.421, "beta": 101.69}, "sites": [["Ba", "4e", 0.0121, 0.1581, 0.3697], ["Ba", "4e", 0.1096, 0.6322, 0.659], ["Ba", "4e", 0.2637, 0.0824, 0.0614], ["Ba", "4e", 0.2684, 0.012, 0.5496], ["Ba", "4e", 0.369, 0.6377, 0.4052], ["Ba", "4e", 0.4862, 0.6665, 0.9697], ["Bi", "4e", 0.26, 0.247, 0.738], ["B", "4e", 0.057, 0.0057, 0.7698], ["B", "4e", 0.2371, 0.7207, 0.0279], ["B", "4e", 0.472, 0.5306, 0.7349], ["S", "4e", 0.0785, 0.0187, 0.2383], ["S", "4e", 0.0923, 0.0848, 0.7096], ["S", "4e", 0.1096, 0.2049, 0.0266], ["S", "4e", 0.135, 0.7372, 0.3934], ["S", "4e", 0.1645, 0.5486, 0.3459], ["S", "4e", 0.2303, 0.6353, 0.0316], ["S", "4e", 0.2629, 0.1525, 0.4189], ["S", "4e", 0.3371, 0.5563, 0.7297], ["S", "4e", 0.3468, 0.74, 0.659], ["S", "4e", 0.4086, 0.206, 0.1158], ["S", "4e", 0.4334, 0.0874, 0.8146], ["S", "4e", 0.4934, 0.5497, 0.2036]]}}, "measured": ["The calculation began from the structure of COD 4342933 (Li et al., Inorganic Chemistry, 2015, doi:10.1021/acs.inorgchem.5b00189)."], "notes_on_the_results": {"notes": ["Relaxed Ba₆BiB₃S₁₂: space group P2_1/c, 88 atoms in the primitive cell, 24.84 Å³ per atom, 4.41 g/cm³", "Neighbours: Ba1 has 9 S at 3.06 to 3.83 Å. Ba2 has 9 S (8 at 3.15 to 3.35 and 1 at 3.85 Å) [1 more S at 4.46 Å]. Ba3 and Ba6 have 9 S at 3.11 to 3.56 Å. Ba4 has 8 S at 3.12 to 3.30 Å. Ba5 has 9 S at 3.06 to 3.51 Å. Bi has 6 S (3 at 2.55 to 2.60 and 3 at 3.29 to 3.48 Å) [BiS₃ trigonal pyramid; 2 more S at 3.94 Å]. B1, B2 and B3 have 3 S at 1.79 to 1.82 Å. S1, S2, S11 and S12 have 1 B at 1.80 to 1.82 Å and 4 Ba at 3.11 to 3.37 Å. S3 has 1 Bi at 2.56 Å and 4 Ba at 3.23 to 3.43 Å. S4, S5 and S6 have 1 B at 1.79 to 1.81 Å and 5 Ba at 3.06 to 3.83 Å. S7 and S10 have 2 Bi (1 at 2.55 to 2.60 and 1 at 3.29 to 3.38 Å) and 4 Ba at 3.15 to 3.56 Å. S8 has 1 B at 1.81 Å and 5 Ba (1 at 3.27, 3 at 3.30 and 1 at 3.36 Å). S9 has 1 B at 1.81 Å and 5 Ba (4 at 3.06 to 3.22 and 1 at 3.85 Å). The shortest Ba–B distance is 3.42 Å and Ba–Bi 3.89 Å.", "DFT ends in this structure both from the starting structure and from a learned potential's guess. Those two relaxations were in r²SCAN, from whose result HSEsol went on.", "Formation energy: −1.582 eV per atom, from bcc Ba (space group Im-3m), rhombohedral Bi (space group R-3m), α-rhombohedral B (space group R-3m) and orthorhombic S₈ (space group Fddd).", "Magnetism: no moments.", "r²SCAN had relaxed the crystal to 26.04 Å³ per atom.", "Band gap (HSEsol): 3.35 eV, indirect, from a point near k = (0.48, 0.03, −0.21) to a point near k = (0.03, 0, 0.13). At their nearest, the two edges' k-points lie 0.25 Å⁻¹ apart. The least direct gap is 3.38 eV, at the zone-boundary point k = (0.5, 0, 0). Spin–orbit coupling, which is left out, may narrow this gap. In our tests on 266 insulators with bismuth, pooled over methods from PBE and r²SCAN to hybrids and G₀W₀, it took 0.45 eV off the gap in the median, and up to 1.7. On this structure r²SCAN's gap is 2.87 eV, and direct. Here k is in the reciprocal axes of the conventional cell."]}, "run_times": {"this_calculation": ["The learned potential PET-MAD, first guess at the structure, which DFT may not use (88 atoms): 37 s on 4 vCPUs (AMD EPYC).", "r²SCAN single point, 5 runs (88 atoms): from 32 s (4 k-points) to 1.9 min (24 k-points) on 16 vCPUs, summing to 5.8 min.", "r²SCAN relaxation, 3 runs (88 atoms): from 30 s (4 k-points, 5 steps) to 3.3 min (6 k-points, 6 steps) on 16 vCPUs, summing to 4.7 min.", "HSEsol relaxation (88 atoms, 4 k-points, 7 steps): 2.1 h on 32 vCPUs (Intel Xeon).", "r²SCAN single point with band energies, 3 runs (88 atoms, 6 k-points): from 2.4 min (bands at 17 k-points) to 4.8 min (bands at 39 k-points) on 16 vCPUs (Intel Xeon), summing to 12 min.", "HSEsol single point with band energies (88 atoms, 3 k-points, bands at 3 k-points): 78 min on 32 vCPUs (AMD EPYC).", "Together these used 116 vCPU-hours."]}}